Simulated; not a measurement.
{"formula": "NiAuAl4", "space_group": "P4/mmm", "property": "relaxed structure and formation energy", "method": {"name": "r²SCAN", "program": "our DFT code", "known_error": "On alloys and other crystals with few anions or none in our tests, it missed measured formation enthalpies by 0.05 eV per atom and volumes by 1.5% on average. Its competing phases and elements may have used any of our builds. Put on one zero, their energies agreed within 0.13 meV per atom in nine of ten, but about one magnetic run in fifty ended in another state."}, "notes": ["A learned potential took the relaxation's first steps, and DFT finished it. No distortion of lower symmetry was looked for, except any that an order of spins or orbitals brings, so the crystal may be unstable against one.", "The values with spin–orbit coupling rest on a further run, with no atom moved. All the others leave it out. In our tests on six compounds, our DFT code and VASP differed by 0.01 eV per atom on average in the coupling's effect on the formation energy.", "The hull is built from a list of measured and predicted phases of these elements, in the same method. Most of those were relaxed by a learned potential and then loosely by DFT, which in a few left the potential's cell as it was.", "In our tests the cohesive energies of 22 transition metals missed by 0.4 eV per atom on average, and a compound carries its elements' errors in proportion.", "The states at the Fermi level are averaged over about 0.1 eV.", "The formation energy is relative to ferromagnetic fcc Ni, fcc Au and fcc Al.", "Our list of phases has no other structure of this formula, so none was compared."], "structure": {"cell": {"a": 4.043, "c": 6.066}, "sites": [["Ni", "1a", 0, 0, 0], ["Au", "1d", 0.5, 0.5, 0.5], ["Al", "4i", 0, 0.5, 0.2233]], "relaxed_in": "r²SCAN", "before_relaxation": {"source": "a calculated one from the Alexandria database", "space_group": "P4/mmm", "cell": {"a": 4.076, "c": 6.117}, "sites": [["Ni", "1a", 0, 0, 0], ["Au", "1d", 0.5, 0.5, 0.5], ["Al", "4i", 0, 0.5, 0.2227]]}}, "values": {"formation_energy_eV_per_atom": -0.477, "energy_above_hull_meV_per_atom": 34, "cohesive_energy_eV_per_atom": 4.22, "band_gap_eV": 0.0, "states_at_fermi_level_per_eV_per_atom": 0.34, "unenhanced_sommerfeld_coefficient_mJ_per_K2_per_mol_of_atoms": 0.81, "density_g_per_cm3": 6.09, "volume_Å3_per_atom": 16.53, "magnetic_order": "none", "formation_energy_with_spin_orbit_eV_per_atom": -0.498, "band_gap_with_spin_orbit_eV": 0.0, "states_at_fermi_level_with_spin_orbit_per_eV_per_atom": 0.33, "dimensions_of_bonding": 3, "is_polar": false, "nearest_neighbours_Å": {"Ni–Al": 2.43, "Au–Al": 2.63}, "neighbours": {"Ni": "8 Al at 2.43 Å [cube]", "Au": "8 Al at 2.63 Å [cube]", "Al": "2 Ni at 2.43 Å, 2 Au at 2.63 Å and 5 Al (1 at 2.71 and 4 at 2.86 Å)"}, "lowest_mixture_of_other_formulas": [{"formula": "AuAl2", "space_group": "Fm-3m", "share_of_atoms": 0.5, "formation_energy_eV_per_atom": -0.483, "structure_is_from": "the Materials Project"}, {"formula": "Ni2Al3", "space_group": "P-3m1", "share_of_atoms": 0.278, "formation_energy_eV_per_atom": -0.64, "structure_is_from": "the Materials Project"}, {"formula": "NiAl3", "space_group": "Pnma", "share_of_atoms": 0.222, "formation_energy_eV_per_atom": -0.412, "structure_is_from": "the Materials Project"}], "energy_above_that_mixture_meV_per_atom": 34}, "notes_on_the_results": {"notes": ["No lower state came from starting with parallel or opposed spins."]}, "run_times": {"relaxation_and_ground_state": ["The learned potential PET-OMat, first guess at the structure, which DFT may not use (6 atoms): 9 s on 4 vCPUs (AMD EPYC).", "Our DFT code, r²SCAN single point, 11 runs: from 6 s (6 atoms, 288 k-points, light settings) to 15 s (12 atoms, 144 k-points, spin-polarised, light settings) on 4 vCPUs, summing to 1.9 min.", "Our DFT code, r²SCAN relaxation (6 atoms, 384 k-points, 4 steps): 11 s on 4 vCPUs (AMD EPYC).", "Our DFT code, r²SCAN relaxation (6 atoms, 864 k-points, 4 steps): 8 s on 16 vCPUs (AMD EPYC).", "Our DFT code, r²SCAN single point with band energies (6 atoms, 490 k-points, bands at 209 k-points): 10 s on 4 vCPUs (AMD EPYC).", "Our DFT code, r²SCAN single point with density of states (6 atoms, 245 k-points, 1,960-point k-mesh for the density of states): 8 s on 4 vCPUs (AMD EPYC).", "Our DFT code, r²SCAN+SOC single point with density of states (6 atoms, 245 k-points, 1,960-point k-mesh for the density of states): 7 s on 16 vCPUs (AMD EPYC).", "Together these used 14 vCPU-minutes."]}}